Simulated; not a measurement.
{"property": "binding energies and charge levels of a defect pair", "host": "wurtzite ZnO", "formula": "ZnO", "space_group": "P6_3mc", "defect": "Cu on a site of Zn next to an interstitial Li", "symbol": "Cu_Zn–Li_i", "method": "The defects' values and the gaps are calculated by DFT, and not measured. The main ones are the hybrid HSE06's, with PBE0's and r²SCAN's beside them where those were obtained. The program is the DFT code, a plane-wave PAW code, at 420 eV, with one mean-value k-point in each supercell. In every functional the cell is held at r²SCAN's lattice, and the host's sites and the distances between them are r²SCAN's. At each charge r²SCAN relaxed many starts in the small cell (sites, bonds made or broken, spins and random moves), and the best of those in the main cell. HSE06 then relaxed the best few at the charges that might be stable, with further starts where a carrier might settle on one atom. PBE0, whose gap is wider, relaxed HSE06's lowest states again. Charged cells have Kumagai and Oba's correction (Phys. Rev. B 89, 195205), by our own code, with the static permittivity. Band edges are the perfect crystal's in the same functional, a hybrid's from a coarse mesh plus r²SCAN's change to a fine one, and they aren't shifted to the measured gap. As a check of the size, r²SCAN's lowest structures were relaxed again in the large cell. There is no spin–orbit coupling, dispersion term or vibrational energy. Each run's spin is collinear and fixed. Open shells with no net spin were tried only on dangling bonds in a covalent crystal, or where some moments had turned over by themselves. Holes on separate anions were mostly tried only with parallel spins, so their net spin is undecided.", "known_error": "Against 60 measured levels of pairs, most of them in Si and none a deep one in an oxide, this method's HSE06 missed by 0.09 eV on average and by at most 0.42, so close levels or spins may be in the wrong order, and 14 of the 60 came out metastable or at or beyond a band's edge. Against 18 measured binding energies HSE06 missed by 0.21 eV on average and by at most 0.74, nearly always binding too strongly. Other functionals' values weren't checked against measurements. Levels in wide-gap oxides and nitrides are probably less sure, since they move with the share of exact exchange. The large cell moved about 95% of r²SCAN's levels and bindings by 0.09 eV or less, though it tends to move a layered host's further. Searching 61 defects again, with three times the random moves, found a lower state in HSE06 for 5 of them, by 0.2 to 0.5 eV, and at 7 of 183 stable charges.", "definitions": "The two parts are nearest neighbours of their kinds of site, and an interstitial lies beside its partner or on an atom beside it. A binding energy is the separate parts' energy less the pair's, so it's positive where they attract. At a fixed charge the parts share it in the cheapest way that their counted states allow, which may leave a hole (h⁺) or an electron (e⁻) to the crystal. At a given Fermi level each has its own stable charge, and electrons come and go at that level. A neutral defect is the lowest of its neutral state and its charged ones with their carriers given to the crystal, at the band's edge or self-trapped. Each charge has the lowest sites, shape and spin that were found for it, so a level may join states on unlike sites. Levels are thermodynamic. Stable charges, structures and unlabelled values are HSE06's. A level at or just beyond an edge is of a localised state, and may lie inside the real gap, above all where HSE06's is too narrow. Another functional's values are for the same charges, from its own valence band, and may lie outside its own gap. They're left out where no such state was obtained in it, or its lowest isn't counted. A state isn't counted if a carrier has over 30% of its weight spread on the far half of the atoms, so shallow, hydrogen-like levels are missing, and such a donor or acceptor shows as charged across the gap. Nor is one in which the host breaks down at an extreme charge, by joining its anions with more holes than the parts bring or by further atoms leaving their sites, though most that have a milder charge's shape do count, as do most pairs with v_O at +2. Such states weren't searched in full. A state's energy is its cell's less the perfect cell's, with its electrons exchanged at the valence band's top and no reservoir for its atoms. Its nearest atoms are in Å from its middle. An atom's moment is the spin in its share of the cell, which can be a neighbour's dangling bond's. A small v is a vacancy.", "notes_with_values_in_HSE06_unless_they_name_another_method": [], "band_gap_eV": {"HSE06": 2.53, "PBE0": 3.21, "r2SCAN": 1.24}, "binding_energies": {"at_fixed_charge": [{"reaction": "Cu_Zn(0) + Li_i(+1) → Cu_Zn–Li_i(+1)", "binding_eV": {"HSE06": 0.16, "PBE0": 0.16, "r2SCAN": 0.23, "r2SCAN_in_the_large_cell": 0.23}}, {"reaction": "Cu_Zn(0) + Li_i(+1) + e⁻ → Cu_Zn–Li_i(0)", "binding_eV": {"HSE06": 1.06}}], "by_fermi_level_in_HSE06": [{"fermi_level": "the valence band's top", "reaction": "Cu_Zn(+1) + Li_i(+1) + e⁻ → Cu_Zn–Li_i(+1)", "binding_eV": {"HSE06": -0.04}}, {"fermi_level": "mid-gap", "reaction": "Cu_Zn(0) + Li_i(+1) → Cu_Zn–Li_i(+1)", "binding_eV": {"HSE06": 0.16}}, {"fermi_level": "the conduction band's bottom", "reaction": "Cu_Zn(0) + Li_i(+1) + e⁻ → Cu_Zn–Li_i(0)", "binding_eV": {"HSE06": 1.06}}], "between_neutral_defects_in_HSE06": {"binding_eV": {"HSE06": 1.06}, "with_their_carriers_in_the_crystal": ["Li_i(+1)"]}}, "stable_charges_in_HSE06": [1, 0], "charge_transition_levels": [{"transition": "(+1/0)", "above_valence_band_eV": {"HSE06": 1.63, "PBE0": 2.0, "r2SCAN": 0.61, "r2SCAN_in_the_large_cell": 0.61}, "below_conduction_band_in_HSE06_eV": 0.9}], "parts_alone": {"Cu_Zn": {"stable_charges_in_HSE06": [1, 0], "charge_transition_levels": [{"transition": "(+1/0)", "above_valence_band_eV": {"HSE06": 0.2, "PBE0": 0.55, "r2SCAN": 0.05, "r2SCAN_in_the_large_cell": 0.06}, "below_conduction_band_in_HSE06_eV": 2.33}], "levels_at_or_just_beyond_an_edge_in_HSE06": [{"transition": "(0/-1)", "above_valence_band_eV": {"HSE06": 2.79, "PBE0": 3.16, "r2SCAN": 1.64, "r2SCAN_in_the_large_cell": 1.6}, "below_conduction_band_in_HSE06_eV": -0.26, "below_conduction_band_in_PBE0_eV": 0.05}]}, "Li_i": {"stable_charges_in_HSE06": [1], "charge_transition_levels": []}}, "states": [{"method": "HSE06", "charge": 2, "stable_for_fermi_levels_eV": null, "net_spin_μB": 2, "structure": "One Li lies between the sites, with 3 O at 1.91 to 1.93 Å and 6 Zn at 2.40 to 2.46 Å. One Cu lies on a 4-fold site of Zn, with 4 O at 1.87 to 1.97 Å. Those two atoms are 3.90 Å apart. Its largest moments, in μB, are 1.01 on Cu, 0.27 on O, 0.26 on O and 0.26 on O.", "energy_eV": {"HSE06": -3510.299}, "of_which_Kumagai_Oba_correction_eV": 0.828}, {"method": "HSE06", "charge": 1, "stable_for_fermi_levels_eV": [0.0, 1.63], "net_spin_μB": 1, "structure": "One Li lies between the sites, with 3 O at 1.87 to 1.97 Å, 5 Zn at 2.40 to 2.54 Å and 1 Cu at 2.41 Å. One Cu lies 0.36 Å from a 4-fold site of Zn, with 4 O at 1.87 to 2.29 Å and 1 Li at 2.41 Å. Those two atoms are 2.41 Å apart. Its largest moments, in μB, are 0.77 on Cu.", "energy_eV": {"HSE06": -3510.604}, "of_which_Kumagai_Oba_correction_eV": 0.245, "nearest_atoms": ["Li -0.05 -0.96 0.73", "Cu 0.05 0.96 -0.73", "O -0.11 2.78 -1.10", "O -0.03 0.73 1.54", "O 1.51 -0.21 -1.02", "O -1.56 -0.12 -1.03", "O -1.59 -1.93 1.48", "O 1.48 -1.95 1.50", "Zn -1.76 -2.05 -0.55", "Zn 1.66 -2.12 -0.52", "Zn -1.73 -0.06 2.26", "Zn 1.64 -0.07 2.28", "Zn -0.06 -3.01 2.23", "O -0.06 -2.92 -1.04"], "next_state_found": {"method": "HSE06", "higher_by_eV": {"HSE06": 0.05}, "net_spin_μB": 1, "structure": "One Li lies between the sites, with 3 O at 1.88 to 1.91 Å, 5 Zn at 2.41 to 2.45 Å and 1 Cu at 2.46 Å. One Cu lies on a 4-fold site of Zn, with 4 O at 1.89 to 2.11 Å and 1 Li at 2.46 Å. Those two atoms are 2.46 Å apart. Its largest moments, in μB, are 0.78 on Cu."}}, {"method": "HSE06", "charge": 0, "stable_for_fermi_levels_eV": [1.63, 2.53], "net_spin_μB": 0, "structure": "One Cu lies between the sites, with 2 O at 1.81 to 1.84 Å, 1 Li at 2.19 Å and 3 Zn at 2.44 to 2.74 Å. One Li lies between the sites, with 4 O at 1.85 to 2.19 Å, 1 Cu at 2.19 Å and 3 Zn at 2.43 to 2.62 Å. A 4-fold site of Zn is empty, 1.03 Å from the Cu and 1.24 Å from the Li. Those two atoms are 2.19 Å apart.", "energy_eV": {"HSE06": -3508.972}, "of_which_Kumagai_Oba_correction_eV": 0, "nearest_atoms": ["Cu 0.00 0.57 0.90", "Li 0.00 -0.42 -1.05", "O 0.00 -0.14 2.56", "O 0.00 1.71 -0.56", "O -1.65 -1.12 -0.60", "O 1.65 -1.12 -0.60", "O 0.00 -0.21 -3.01", "Zn -1.75 -1.16 -2.57", "Zn 1.75 -1.16 -2.57", "Zn 0.00 1.87 2.96", "Zn 0.00 1.73 -2.55", "Zn -1.62 2.66 0.17", "Zn 1.62 2.66 0.17"], "next_state_found": {"method": "HSE06", "higher_by_eV": {"HSE06": 0.08}, "net_spin_μB": 0, "structure": "One Li lies between the sites, with 3 O at 1.83 to 2.15 Å, 1 Cu at 2.23 Å and 3 Zn at 2.46 to 2.64 Å. One Cu lies between the sites, with 2 O at 1.80 to 1.84 Å, 1 Li at 2.23 Å and 4 Zn at 2.61 to 2.70 Å. A 4-fold site of Zn is empty, 1.26 Å from the Li and 1.09 Å from the Cu. Those two atoms are 2.23 Å apart."}}], "search": {"charges_tried": [-2, -1, 0, 1, 2, 3], "r2SCAN_relaxations_in_the_small_cell": 348, "r2SCAN_relaxations_in_the_main_cell": 31, "HSE06_relaxations": 18}, "host_crystal": {"lattice": "relaxed in r²SCAN", "primitive_cell_Å": ["3.2351 0.0000 0.0000", "-1.6176 2.8017 0.0000", "0.0000 0.0000 5.2112"], "atoms_Å": ["Zn 0.0000 1.8678 5.2096", "Zn 1.6176 0.9339 2.6040", "O 0.0000 1.8678 1.9767", "O 1.6176 0.9339 4.5823"], "static_permittivity_in_r2SCAN_xx_yy_zz": [8.8, 8.8, 9.7], "supercells": {"small": {"atoms": 72, "nearest_image_Å": 10}, "main": {"atoms": 140, "nearest_image_Å": 12.4, "matrix": [[2, 4, -1], [1, -3, -1], [-4, -3, -1]], "k_point": [0.23, -0.23, 0.25]}, "large": {"atoms": 280, "nearest_image_Å": 16}}}, "run_times": ["search of many r²SCAN relaxations, four at a time, in the small cell, 9 runs (72 to 73 atoms): 316 to 5,649 s each on 16 vCPUs (AMD EPYC, Intel Xeon).", "r²SCAN relaxation, in the main cell, 32 runs: 40 to 291 s each on 8 vCPUs (AMD EPYC, Intel Xeon).", "HSE06 band edges, in the primitive cell (4 atoms): 8 s on 32 vCPUs (AMD EPYC).", "r²SCAN band edges, in the primitive cell, 2 runs (4 atoms): 5 to 10 s each on 32 vCPUs (AMD EPYC).", "HSE06 relaxation, in the main cell, 19 runs: 5 to 32 s each on one H100.", "r²SCAN relaxation, in the large cell: 57 s on 32 vCPUs (AMD EPYC).", "r²SCAN relaxation, in the large cell, 2 runs: 6 to 10 s each on one H100.", "PBE0 relaxation, in the main cell, 3 runs: 5 to 11 s each on one H100.", "PBE0 band edges, in the primitive cell (4 atoms): 7 s on 32 vCPUs (AMD EPYC)."]}